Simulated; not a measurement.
{"series": "Core levels after adsorption of ZrCl4 on hydroxylated amorphous oxides", "what_changes": "the oxide", "about": "These values are gathered from the members' own records, and the series may have further members that aren't given here. A pair of members is compared in the methods that have both. The methods disagree on it if two put it in opposite orders, each by more than any stated margin, and it's otherwise too close to tell if one is within that margin. Signs are counted likewise. A percentage is null where the mean size is within the margin. Agreement between methods doesn't show that they're right.", "quantities": [{"quantity": "Zr 3d5/2 binding energy from the clean face's vacuum level, in eV", "methods_and_checks": ["Plane-wave PAW DFT in VASP 6.6.1, as the difference of total energies with and without a core hole, corrected on a surface for the hole's periodic images. Each functional takes the same structure, which r²SCAN+rVV10 in our DFT code relaxed, mostly from a learned potential's proposal. Each element's binding energies are tied to one measured line, so the functionals' agreement on their size shows little, and it's their changes between members that test them. The runs have a frozen core, and on our test molecules r²SCAN's 2p shifts of Al, Si, P and S were on average 6 to 7% larger than all-electron PySCF's, by up to 0.6 eV, and some metals' were off by as large a share or more. A small shift whose initial- and final-state parts nearly cancel can be off by a larger one. A member with unlike atoms of an element gives the sort that its note names. Unless the quantity names an element, that atom can be of another element from one member to the next, as the one that binds comes first. Outside metals each face has its own zero, its vacuum level, so a change of binding energy between faces includes that of their potentials, and spectra wouldn't show it as it stands. Members can differ in their site and coverage, and their own records have the known errors."], "members": [{"member": "amorphous Al₂O₃ with 7.2 OH per nm²", "note": "3d5/2 of Zr in ZrCl4, bonded to 4 Cl, and to 3 O of the surface; its sort is unchecked against measurements", "r²SCAN": 187.45, "HSE06": 187.49, "PBEsol": 186.99}, {"member": "amorphous SiO₂ with 4.1 OH per nm²", "note": "3d5/2 of Zr in ZrCl4, bonded to 4 Cl, and to 2 O of the surface; its sort is unchecked against measurements", "r²SCAN": 188.18, "HSE06": 188.2, "PBEsol": 187.71}, {"member": "amorphous InGaZnO₄ with 6.9 OH per nm²", "note": "3d5/2 of Zr in ZrCl4, bonded to 4 Cl, and to 2 O of the surface; its own record has a doubt; its sort is unchecked against measurements", "r²SCAN": 186.94, "HSE06": 187.05, "PBEsol": 186.47}, {"member": "amorphous HfO₂ with 6.7 OH per nm²", "note": "3d5/2 of Zr in ZrCl4, bonded to 4 Cl, and to 2 O of the surface; its sort is unchecked against measurements", "r²SCAN": 186.76, "HSE06": 186.8, "PBEsol": 186.34}], "agreement": {"margin": 0.1, "all methods": {"on_each_member's_sign": {"agree": 4, "disagree": 0}, "on_each_pair's_order": {"agree": 6, "disagree": 0}}, "HSE06 against r²SCAN": {"on_each_member's_sign": {"agree": 4, "disagree": 0}, "on_each_pair's_order": {"agree": 6, "disagree": 0}, "mean_difference": 0.0525, "mean_absolute_difference_as_percent_of_the_mean_size": 0.0, "mean_absolute_difference_in_changes_between_members_as_percent_of_their_mean_size": 5.7}, "PBEsol against r²SCAN": {"on_each_member's_sign": {"agree": 4, "disagree": 0}, "on_each_pair's_order": {"agree": 6, "disagree": 0}, "mean_difference": -0.455, "mean_absolute_difference_as_percent_of_the_mean_size": 0.2, "mean_absolute_difference_in_changes_between_members_as_percent_of_their_mean_size": 3.4}}}, {"quantity": "shift from free ZrCl4's Zr bonded to 4 Cl, in eV", "methods_and_checks": ["Plane-wave PAW DFT in VASP 6.6.1, as the difference of total energies with and without a core hole, corrected on a surface for the hole's periodic images. Each functional takes the same structure, which r²SCAN+rVV10 in our DFT code relaxed, mostly from a learned potential's proposal. Each element's binding energies are tied to one measured line, so the functionals' agreement on their size shows little, and it's their changes between members that test them. The runs have a frozen core, and on our test molecules r²SCAN's 2p shifts of Al, Si, P and S were on average 6 to 7% larger than all-electron PySCF's, by up to 0.6 eV, and some metals' were off by as large a share or more. A small shift whose initial- and final-state parts nearly cancel can be off by a larger one. A member with unlike atoms of an element gives the sort that its note names. Unless the quantity names an element, that atom can be of another element from one member to the next, as the one that binds comes first. Outside metals each face has its own zero, its vacuum level, so a change of binding energy between faces includes that of their potentials, and spectra wouldn't show it as it stands. Members can differ in their site and coverage, and their own records have the known errors."], "members": [{"member": "amorphous Al₂O₃ with 7.2 OH per nm²", "note": "3d5/2 of Zr in ZrCl4, bonded to 4 Cl, and to 3 O of the surface; counted from free ZrCl4's Zr bonded to 4 Cl; its sort is unchecked against measurements", "r²SCAN": -1.9, "HSE06": -1.86, "PBEsol": -1.96}, {"member": "amorphous SiO₂ with 4.1 OH per nm²", "note": "3d5/2 of Zr in ZrCl4, bonded to 4 Cl, and to 2 O of the surface; counted from free ZrCl4's Zr bonded to 4 Cl; its sort is unchecked against measurements", "r²SCAN": -1.17, "HSE06": -1.16, "PBEsol": -1.25}, {"member": "amorphous InGaZnO₄ with 6.9 OH per nm²", "note": "3d5/2 of Zr in ZrCl4, bonded to 4 Cl, and to 2 O of the surface; counted from free ZrCl4's Zr bonded to 4 Cl; its own record has a doubt; its sort is unchecked against measurements", "r²SCAN": -2.41, "HSE06": -2.3, "PBEsol": -2.49}, {"member": "amorphous HfO₂ with 6.7 OH per nm²", "note": "3d5/2 of Zr in ZrCl4, bonded to 4 Cl, and to 2 O of the surface; counted from free ZrCl4's Zr bonded to 4 Cl; its sort is unchecked against measurements", "r²SCAN": -2.59, "HSE06": -2.55, "PBEsol": -2.61}], "agreement": {"margin": 0.1, "all methods": {"on_each_member's_sign": {"agree": 4, "disagree": 0}, "on_each_pair's_order": {"agree": 6, "disagree": 0}}, "HSE06 against r²SCAN": {"on_each_member's_sign": {"agree": 4, "disagree": 0}, "on_each_pair's_order": {"agree": 6, "disagree": 0}, "mean_difference": 0.05, "mean_absolute_difference_as_percent_of_the_mean_size": 2.5, "mean_absolute_difference_in_changes_between_members_as_percent_of_their_mean_size": 6.3}, "PBEsol against r²SCAN": {"on_each_member's_sign": {"agree": 4, "disagree": 0}, "on_each_pair's_order": {"agree": 6, "disagree": 0}, "mean_difference": -0.06, "mean_absolute_difference_as_percent_of_the_mean_size": 3.0, "mean_absolute_difference_in_changes_between_members_as_percent_of_their_mean_size": 4.2}}}, {"quantity": "Cl 2p3/2 binding energy from the clean face's vacuum level, in eV", "methods_and_checks": ["Plane-wave PAW DFT in VASP 6.6.1, as the difference of total energies with and without a core hole, corrected on a surface for the hole's periodic images. Each functional takes the same structure, which r²SCAN+rVV10 in our DFT code relaxed, mostly from a learned potential's proposal. Each element's binding energies are tied to one measured line, so the functionals' agreement on their size shows little, and it's their changes between members that test them. The runs have a frozen core, and on our test molecules r²SCAN's 2p shifts of Al, Si, P and S were on average 6 to 7% larger than all-electron PySCF's, by up to 0.6 eV, and some metals' were off by as large a share or more. A small shift whose initial- and final-state parts nearly cancel can be off by a larger one. A member with unlike atoms of an element gives the sort that its note names. Unless the quantity names an element, that atom can be of another element from one member to the next, as the one that binds comes first. Outside metals each face has its own zero, its vacuum level, so a change of binding energy between faces includes that of their potentials, and spectra wouldn't show it as it stands. Members can differ in their site and coverage, and their own records have the known errors."], "members": [{"member": "amorphous Al₂O₃ with 7.2 OH per nm²", "note": "2p3/2 of Cl in ZrCl4, bonded to Zr, and to Al of the surface; its sort is unchecked against measurements", "r²SCAN": 203.65, "HSE06": 203.67, "PBEsol": 203.65}, {"member": "amorphous SiO₂ with 4.1 OH per nm²", "note": "2p3/2 of Cl in ZrCl4, bonded to Zr; its sort is unchecked against measurements", "r²SCAN": 204.09, "HSE06": 204.1, "PBEsol": 204.09}, {"member": "amorphous InGaZnO₄ with 6.9 OH per nm²", "note": "2p3/2 of Cl in ZrCl4, bonded to Zr, and to Zn of the surface; its own record has a doubt; its sort is unchecked against measurements", "r²SCAN": 203.54, "HSE06": 203.6, "PBEsol": 203.48}, {"member": "amorphous HfO₂ with 6.7 OH per nm²", "note": "2p3/2 of Cl in ZrCl4, bonded to Zr, and to Hf of the surface; the mean of 1 at 203.01 and 1 at 203.37 in r²SCAN; its sort is unchecked against measurements", "r²SCAN": 203.19, "HSE06": 203.24, "PBEsol": 203.21}], "agreement": {"margin": 0.1, "all methods": {"on_each_member's_sign": {"agree": 4, "disagree": 0}, "on_each_pair's_order": {"agree": 5, "disagree": 0, "too_close_to_tell": 1}}, "HSE06 against r²SCAN": {"on_each_member's_sign": {"agree": 4, "disagree": 0}, "on_each_pair's_order": {"agree": 5, "disagree": 0, "too_close_to_tell": 1}, "mean_difference": 0.035, "mean_absolute_difference_as_percent_of_the_mean_size": 0.0, "mean_absolute_difference_in_changes_between_members_as_percent_of_their_mean_size": 6.4}, "PBEsol against r²SCAN": {"on_each_member's_sign": {"agree": 4, "disagree": 0}, "on_each_pair's_order": {"agree": 6, "disagree": 0}, "mean_difference": -0.01, "mean_absolute_difference_as_percent_of_the_mean_size": 0.0, "mean_absolute_difference_in_changes_between_members_as_percent_of_their_mean_size": 8.5}}}, {"quantity": "shift from free ZrCl4's Cl bonded to Zr, in eV", "methods_and_checks": ["Plane-wave PAW DFT in VASP 6.6.1, as the difference of total energies with and without a core hole, corrected on a surface for the hole's periodic images. Each functional takes the same structure, which r²SCAN+rVV10 in our DFT code relaxed, mostly from a learned potential's proposal. Each element's binding energies are tied to one measured line, so the functionals' agreement on their size shows little, and it's their changes between members that test them. The runs have a frozen core, and on our test molecules r²SCAN's 2p shifts of Al, Si, P and S were on average 6 to 7% larger than all-electron PySCF's, by up to 0.6 eV, and some metals' were off by as large a share or more. A small shift whose initial- and final-state parts nearly cancel can be off by a larger one. A member with unlike atoms of an element gives the sort that its note names. Unless the quantity names an element, that atom can be of another element from one member to the next, as the one that binds comes first. Outside metals each face has its own zero, its vacuum level, so a change of binding energy between faces includes that of their potentials, and spectra wouldn't show it as it stands. Members can differ in their site and coverage, and their own records have the known errors."], "members": [{"member": "amorphous Al₂O₃ with 7.2 OH per nm²", "note": "2p3/2 of Cl in ZrCl4, bonded to Zr, and to Al of the surface; counted from free ZrCl4's Cl bonded to Zr; its sort is unchecked against measurements", "r²SCAN": -2.35, "HSE06": -2.36, "PBEsol": -2.36}, {"member": "amorphous SiO₂ with 4.1 OH per nm²", "note": "2p3/2 of Cl in ZrCl4, bonded to Zr; counted from free ZrCl4's Cl bonded to Zr; its sort is unchecked against measurements", "r²SCAN": -1.91, "HSE06": -1.93, "PBEsol": -1.92}, {"member": "amorphous InGaZnO₄ with 6.9 OH per nm²", "note": "2p3/2 of Cl in ZrCl4, bonded to Zr, and to Zn of the surface; counted from free ZrCl4's Cl bonded to Zr; its own record has a doubt; its sort is unchecked against measurements", "r²SCAN": -2.46, "HSE06": -2.42, "PBEsol": -2.53}, {"member": "amorphous HfO₂ with 6.7 OH per nm²", "note": "2p3/2 of Cl in ZrCl4, bonded to Zr, and to Hf of the surface; the mean of 1 at -2.99 and 1 at -2.63 in r²SCAN; counted from free ZrCl4's Cl bonded to Zr; its sort is unchecked against measurements", "r²SCAN": -2.81, "HSE06": -2.79, "PBEsol": -2.8}], "agreement": {"margin": 0.1, "all methods": {"on_each_member's_sign": {"agree": 4, "disagree": 0}, "on_each_pair's_order": {"agree": 5, "disagree": 0, "too_close_to_tell": 1}}, "HSE06 against r²SCAN": {"on_each_member's_sign": {"agree": 4, "disagree": 0}, "on_each_pair's_order": {"agree": 5, "disagree": 0, "too_close_to_tell": 1}, "mean_difference": 0.0075, "mean_absolute_difference_as_percent_of_the_mean_size": 0.9, "mean_absolute_difference_in_changes_between_members_as_percent_of_their_mean_size": 7.5}, "PBEsol against r²SCAN": {"on_each_member's_sign": {"agree": 4, "disagree": 0}, "on_each_pair's_order": {"agree": 6, "disagree": 0}, "mean_difference": -0.02, "mean_absolute_difference_as_percent_of_the_mean_size": 1.0, "mean_absolute_difference_in_changes_between_members_as_percent_of_their_mean_size": 8.5}}}, {"quantity": "shift from the substrate's own line, of a surface atom that the species has changed, in eV", "methods_and_checks": ["Plane-wave PAW DFT in VASP 6.6.1, as the difference of total energies with and without a core hole, corrected on a surface for the hole's periodic images. Each functional takes the same structure, which r²SCAN+rVV10 in our DFT code relaxed, mostly from a learned potential's proposal. Each element's binding energies are tied to one measured line, so the functionals' agreement on their size shows little, and it's their changes between members that test them. The runs have a frozen core, and on our test molecules r²SCAN's 2p shifts of Al, Si, P and S were on average 6 to 7% larger than all-electron PySCF's, by up to 0.6 eV, and some metals' were off by as large a share or more. A small shift whose initial- and final-state parts nearly cancel can be off by a larger one. A member with unlike atoms of an element gives the sort that its note names. Unless the quantity names an element, that atom can be of another element from one member to the next, as the one that binds comes first. Outside metals each face has its own zero, its vacuum level, so a change of binding energy between faces includes that of their potentials, and spectra wouldn't show it as it stands. Members can differ in their site and coverage, and their own records have the known errors."], "members": [{"member": "amorphous Al₂O₃ with 7.2 OH per nm²", "note": "1s of surface O bonded to H and 2 Al, and to Zr of the species; its sort is unchecked against measurements", "r²SCAN": 1.28, "HSE06": 1.32, "PBEsol": 1.22}, {"member": "amorphous SiO₂ with 4.1 OH per nm²", "note": "1s of surface O bonded to H and Si, and to Zr of the species; its sort is unchecked against measurements", "r²SCAN": 0.75, "HSE06": 0.81, "PBEsol": 0.67}, {"member": "amorphous InGaZnO₄ with 6.9 OH per nm²", "note": "2p3/2 of surface Zn bonded to 4 O, and to Cl of the species; its own record has a doubt; its sort is unchecked against measurements", "r²SCAN": 0.2, "HSE06": 0.19, "PBEsol": 0.14}, {"member": "amorphous HfO₂ with 6.7 OH per nm²", "note": "4f7/2 of surface Hf bonded to 6 O, and to Cl of the species; its sort is unchecked against measurements", "r²SCAN": 0.17, "HSE06": 0.19, "PBEsol": 0.14}], "agreement": {"margin": 0.1, "all methods": {"on_each_member's_sign": {"agree": 4, "disagree": 0}, "on_each_pair's_order": {"agree": 5, "disagree": 0, "too_close_to_tell": 1}}, "HSE06 against r²SCAN": {"on_each_member's_sign": {"agree": 4, "disagree": 0}, "on_each_pair's_order": {"agree": 5, "disagree": 0, "too_close_to_tell": 1}, "mean_difference": 0.0275, "mean_absolute_difference_as_percent_of_the_mean_size": 5.4, "mean_absolute_difference_in_changes_between_members_as_percent_of_their_mean_size": 5.9}, "PBEsol against r²SCAN": {"on_each_member's_sign": {"agree": 4, "disagree": 0}, "on_each_pair's_order": {"agree": 5, "disagree": 0, "too_close_to_tell": 1}, "mean_difference": -0.0575, "mean_absolute_difference_as_percent_of_the_mean_size": 9.6, "mean_absolute_difference_in_changes_between_members_as_percent_of_their_mean_size": 3.9}}}]}